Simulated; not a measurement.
{"title": "The resistivity that dilute Al adds to Nb", "method": "Plane-wave PAW DFT in our DFT code, at 570 eV with a Fermi–Dirac smearing of 0.1 eV. In a small cell of 64 sites, r²SCAN relaxed each defect from one or more shaken starts with no symmetry, and the lowest end was searched for lower electronic and magnetic states in each functional but LAK, which is run without spin, and only where r²SCAN finds no moment. A moment that gains under 0.01 eV is dropped. That form, and up to two within 0.2 eV of it, were then relaxed with their symmetry held in a large cell of 216 sites at the crystal's own lattice, which chose between them. The resistivity is that of a lone defect in the infinite metal, to all orders in the large cell's self-consistent potential (on 4×4×4 k-points), and is averaged over its equivalent sites and orientations. One at.% is one defect for each 100 of the crystal's atoms. PBEsol, RPBE and LAK take the same structure, scaled to their own volume of the crystal. It's the cold, dilute limit, with no phonons, clusters or Kondo effect, and with no spin–orbit coupling unless that is named.", "our tests": "In our r²SCAN tests on about ten symmetric defects in six good metals, a denser mesh or a smearing of 0.04 eV changed the resistivity by at most 2%, and a cell of half the size by at most 4% (or 5% for one very weak scatterer). On 28 impurities' places, about twice as many fresh starts of the same kinds found nothing lower by more than about 0.01 eV, but other kinds of start often did. The functionals' spread is no bound on the error. Where H, B, C, N, O, F, P, S, Cl or Ar stands for a host atom, it was also searched from farther off that site. That found a lower form or pair at about one site in five, as their records say. Other guests had that search only in a few roomy hosts. About 600 of the searched sites also had a wider search in VASP, which led to a still lower form or pair at about 4% of them, so some of the rest probably have one too.", "lab check": "This method passed its lab check on elemental metals. The main method differed from the measured residual resistivities of 67 solutes and vacancies, in 12 elemental metals, by 30% on average, where our limit for passing is 35%. The 6 vacancies were off by a factor of 1.6 on average (5 too high), and the 12 solutes in cobalt by a factor of 1.6 on average (11 too low). The worst was a magnetic solute, too low by a factor of 4.9 in r²SCAN, but within a quarter in three other functionals. The main method differed from 6 less certain values, among them Ru's only two, by a factor of 2.3 on average. We found no measurement for Rh, Ir or a compound.", "host": {"formula": "Nb", "structure": "bcc", "space group": "Im-3m (229)", "a, b and c in r²SCAN, Å": [3.304, 3.304, 3.304]}, "defects": [{"defect": "Al on the Nb site", "the added resistivity in the dilute limit, in µΩ·cm per at.%, as a mean over directions": {"r²SCAN": 4.83, "PBEsol": 4.65, "RPBE": 4.82, "LAK": 5.2}, "the methods' range, as % of their mean": 11, "that resistivity from the small cell, in r²SCAN": {"relaxed": 4.74, "with the host's atoms left on their sites": 4.38}, "the relaxed defect, in r²SCAN": {"nearest atoms' distances from it, Å (and those of their sites in the perfect crystal)": ["8 Nb at 2.88 (2.86)", "6 Nb at 3.26 (3.30)"], "largest move of a host atom, Å": 0.04, "swelling of the crystal at a fixed number of sites, Å³, from the stress": -2.5, "Bader charge, e": -0.28}, "search": {"starts": 1}}], "series": ["The resistivity of Al in place of an atom in conductors for wiring", "The resistivity of foreign atoms on the Nb site of Nb"], "structures, in r²SCAN": {"crystal": {"primitive vectors, Å": [[-1.6522, 1.6522, 1.6522], [1.6522, -1.6522, 1.6522], [1.6522, 1.6522, -1.6522]], "atoms, Å": ["Nb 0 0 0"], "supercell, in primitive vectors": [[6, 0, 0], [0, 6, 0], [0, 0, 6]]}, "Al on the Nb site": {"place in the crystal, Å": [0.0, 0.0, 0.0], "nearest atoms, from there": ["Al 0 0 0", "Nb 1.664 1.664 -1.664", "Nb -1.664 -1.664 1.664", "Nb 1.664 -1.664 1.664", "Nb -1.664 1.664 -1.664", "Nb -1.664 1.664 1.664", "Nb 1.664 1.664 1.664", "Nb 1.664 -1.664 -1.664", "Nb -1.664 -1.664 -1.664", "Nb 3.261 0 0", "Nb -3.261 0 0", "Nb 0 3.261 0", "Nb 0 0 3.261", "Nb 0 -3.261 0", "Nb 0 0 -3.261", "Nb 0 -3.304 3.304", "Nb 0 3.304 -3.304", "Nb -3.304 0 3.304", "Nb 3.304 3.304 0", "Nb 3.304 0 3.304", "Nb -3.304 3.304 0", "Nb 0 3.304 3.304", "Nb 0 -3.304 -3.304", "Nb 3.304 0 -3.304", "Nb 3.304 -3.304 0", "Nb -3.304 0 -3.304", "Nb -3.304 -3.304 0"]}}, "run_times": ["r²SCAN relaxation of the perfect crystal in our DFT code (1 atoms): 4 s on 8 vCPUs (AMD EPYC).", "r²SCAN relaxations from several starts, without symmetry, in our DFT code (64 atoms): 1,414 s on 16 vCPUs (AMD EPYC).", "r²SCAN search for lower electronic states in our DFT code (64 atoms): 1,272 s on 16 vCPUs (Intel Xeon).", "PBEsol stresses of the perfect crystal, for its volume, in our DFT code (1 atoms): 7 s on 8 vCPUs (AMD EPYC).", "PBEsol search for lower electronic states in our DFT code (64 atoms): 309 s on 16 vCPUs (Intel Xeon).", "RPBE stresses of the perfect crystal, for its volume, in our DFT code (1 atoms): 7 s on 8 vCPUs (AMD EPYC).", "RPBE search for lower electronic states in our DFT code (64 atoms): 539 s on 16 vCPUs (Intel Xeon).", "r²SCAN relaxation in our DFT code (216 atoms): 243 s on 16 vCPUs (Intel Xeon).", "r²SCAN residual resistivity in our DFT code, 3 runs (64 to 216 atoms): 86 to 370 s each on 16 vCPUs (AMD EPYC, Intel Xeon 6975P-C, Intel Xeon Platinum 8488C).", "PBEsol residual resistivity in our DFT code (216 atoms): 526 s on 16 vCPUs (Intel Xeon).", "RPBE residual resistivity in our DFT code (216 atoms): 397 s on 16 vCPUs (AMD EPYC).", "LAK stresses of the perfect crystal, for its volume, in our DFT code (1 atoms): 10 s on 8 vCPUs (AMD EPYC).", "LAK residual resistivity in our DFT code (216 atoms): 727 s on 16 vCPUs (Intel Xeon).", "r²SCAN single point on the perfect supercell in our DFT code, 2 runs (64 to 216 atoms): 40 to 60 s each on 16 vCPUs (AMD EPYC, Intel Xeon).", "PBEsol single point on the perfect supercell in our DFT code (216 atoms): 57 s on 16 vCPUs (AMD EPYC).", "RPBE single point on the perfect supercell in our DFT code (216 atoms): 57 s on 16 vCPUs (AMD EPYC).", "r²SCAN stresses of the perfect crystal, for its volume, in our DFT code (1 atoms): 8 s on 8 vCPUs (AMD EPYC)."]}